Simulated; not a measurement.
{"formula": "Sc5Sb3N", "space_group": "P6_3/mcm", "property": "plasma frequency and Fermi velocity", "method": {"name": "r²SCAN", "program": "The DFT code and BoltzTraP2 26.3.1", "known_error": "In our tests on 28 metals, its plasma frequencies missed the measured ones by 13% in the median and were mostly too high, most of all in the magnets Fe and FeSn, at 1.7 and 2.6 times the measured."}, "notes": ["BoltzTraP2 interpolated the bands from 832 irreducible k-points. The sums over the Fermi surface are at 300 K, without spin–orbit coupling. The plasma frequency is Drude's, unscreened. All electrons are taken to have one mean free path λ, which isn't calculated. Correlations that make electrons heavier are left out.", "These are the figures of the magnetic order that is given, and can change much with that order."], "caution": "The crystal's structure or ground state is in some doubt; see the notes after the results.", "values": {"plasma_frequency_eV": 1.98, "rms_fermi_velocity_1e5_m_per_s": 2.15, "resistivity_times_mean_free_path_1e-16_ohm_m2": 29.2, "lowest_plasma_frequency_eV": 1.77, "highest_plasma_frequency_eV": 2.35, "resistivity_times_mean_free_path_along_best_axis_1e-16_ohm_m2": 23.5, "resistivity_times_mean_free_path_along_worst_axis_1e-16_ohm_m2": 33.3, "spin_polarisation_of_current_percent": 13}, "structure": {"cell": {"a": 8.375, "c": 5.917}, "sites": [["Sc", "4d", "1/3", "2/3", 0], ["Sc", "6g", 0.2098, 0, 0.25], ["Sb", "6g", 0.5995, 0, 0.25], ["N", "2b", 0, 0, 0]], "relaxed_in": "r²SCAN", "starting_structure": "a calculated one from the Alexandria database"}, "ground_state": {"method": "r²SCAN", "program": "dft", "energy_above_hull_meV_per_atom": 65, "magnetic_order": "ferromagnetic", "kind_of_order_is_decided_in_this_method": false}, "notes_on_the_results": {"notes": ["The plasma frequency is 1.77 eV in the ab plane and 2.35 along c, with a root mean square of 1.98.", "The resistivity times λ is 33.3 × 10⁻¹⁶ Ω m² in the ab plane and 23.5 along c, with a harmonic mean of 29.2.", "The mean plasma frequency is 1.49 eV for the majority spin and 1.31 eV for the minority spin, which add in squares. In these sums the two spins have 0.41 and 0.25 states per eV and atom, with root-mean-square velocities of 2.04 and 2.30 × 10⁵ m/s. With one relaxation time, the current's spin polarisation is 13%, in favour of the majority spin.", "The remaining notes are on the crystal's structure and ground state.", "The magnetic order is undecided, since the lowest states are too close to rank with confidence. DFT often gives a metal weak moments that the real one lacks, so this one's may not be real."]}, "run_times": {"this_property": ["r²SCAN single point with band energies, 10 runs (18 atoms, 324 k-points, spin-polarised): from 34 s (bands at 35 k-points) to 97 s (bands at 416 k-points) on 16 vCPUs (AMD EPYC), summing to 12 min.", "BoltzTraP2, band interpolation and Boltzmann transport, 5 runs (18 atoms, 16 bands): from 3 s (35 irreducible k-points) to 11 s (832 irreducible k-points) on 4 vCPUs (Intel Xeon), summing to 27 s.", "Together these used 3.3 vCPU-hours."]}}